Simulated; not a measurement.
{"formula": "Y2ZrZn3", "space_group": "P-3m1", "property": "Bader charges", "method": {"name": "r²SCAN, with Bader's analysis of the density", "program": "our DFT code", "known_error": "In our tests on over 100 crystals, our DFT code's and VASP's mean charges of an element differed by 0.01 e in the median, and by about 0.3 e at most, in perchlorates, where our DFT code's match a calculation with all the electrons."}, "notes": ["A Bader charge is not an oxidation state: in a salt it's usually smaller, and in an alloy it also counts how the atoms share the space.", "Our own script averages the atoms' charges, and gives any maximum of the density on a bond between two like atoms of a non-metal or metalloid to those atoms.", "Electrons between the atoms, as in an electride, count as an atom's unless the density has a maximum there.", "The remaining notes are on the crystal's structure and ground state.", "r²SCAN can give a metal moments that are too large, or that the real one lacks, and can choose the wrong order."], "caution": "The crystal's structure or ground state is in some doubt; see the notes after the results.", "values": {"mean_charges_e": {"Y": 1.47, "Zr": 0.94, "Zn": -1.29}, "mean_basin_volumes_Å3": {"Y": 16.8, "Zr": 19.9, "Zn": 24.5}}, "structure": {"cell": {"a": 4.923, "c": 6.046}, "sites": [["Y", "2d", "1/3", "2/3", 0.3221], ["Zr", "1a", 0, 0, 0], ["Zn", "1b", 0, 0, 0.5], ["Zn", "2d", "1/3", "2/3", 0.8338]], "relaxed_in": "r²SCAN", "starting_structure": "a calculated one from the Alexandria database"}, "ground_state": {"method": "r²SCAN", "program": "our DFT code", "energy_above_hull_meV_per_atom": 49, "magnetic_order": "antiferromagnetic"}, "notes_on_the_results": {"notes": ["The remaining notes are on the crystal's structure and ground state.", "In its magnetic order, a distortion strains the crystal by up to 0.3% and shifts atoms by up to 0.01 Å, which is averaged out in the structure that is given."]}, "run_times": {"this_property": ["Our DFT code, r²SCAN single point with Bader charges (12 atoms, 320 k-points, spin-polarised): 44 s on 16 vCPUs (AMD EPYC)."]}}